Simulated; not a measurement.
{"property": "hyperfine couplings of a paramagnetic defect, as ESR and ENDOR would see them", "host": "monoclinic ZrO₂", "formula": "ZrO2", "defect": "Ca on a site of Zr next to Ta on a site of Zr", "symbol": "Ca_Zr–Ta_Zr", "charge": 0, "spin_S": "1/2", "method": "Every coupling is calculated by DFT, and not measured, in the plane-wave PAW program VASP 6.6.1 (a patched build), with the tensors as in Szász, Hornos, Marsman and Gali (Phys. Rev. B 88, 075202). Each is under its method's name: the screened hybrid HSE06; DD-PBE0, an unscreened hybrid with a share of 1/ε∞ = 0.206 of exact exchange (with ε∞ from r²SCAN in our DFT code); the meta-GGA r²SCAN; or the GGA PBEsol. With less exact exchange a trapped carrier tends to spread further. The cell has 144 sites, on r²SCAN's lattice from our DFT code, with the Γ point alone, a cutoff of 400 eV and the PAW files Ca_sv_GW, O, Ta_sv_GW and Zr_sv_GW. The starting structure and the spin came from an earlier search over sites, shapes and spins, in r²SCAN and HSE06 in our DFT code. HSE06 relaxed it at that spin, aiming at forces under 0.05 eV/Å. Each method was then made self-consistent at that one structure and spin, from HSE06's orbitals. The contact term includes VASP's perturbative term for the core's polarisation at O, which VASP finds with a GGA's potential in every method. It leaves out the frozen core's polarisation at Ca, Ta and Zr. No quadrupole coupling is given for Ta, as the field gradient there depends too much on the PAW file or on spin–orbit coupling. The calculation is scalar-relativistic, with no spin–orbit coupling, and so has no g shift and no orbital term. It has no vibrations either. Nuclear spins, moments and abundances are from EasySpin's table, after Stone (IAEA INDC(NDS)-0658 and 0650).", "lab_check": "For nuclei other than transition-metal guests' own, the method passed its check against 73 measured couplings of 45 centres: HSE06's median error in a coupling's size was 7%, with 65 within 30%. DD-PBE0's was 7%, r²SCAN's 10% and PBEsol's 19%. HSE06's median error in 16 measured quadrupole couplings' sizes was 8%, and 58 of 71 centres had the point group of their source's model. Signs weren't checked, and many of the measured values were read from abstracts or from others' tables. Another 8 measured centres have no finished calculation.", "known_error": "In tests in HSE06 on a few centres, the largest coupling of the atom with the most spin changed by up to 7% in a cell twice as large (5 centres, in SiC, AlN, Si₃N₄ and HfO₂), by up to 3% with a higher cutoff and finer grids (9 centres), and by under 1% when relaxed further (10). In the first two of those tests, weaker couplings changed by up to 11% and 6%. All of those were at the Γ point. For five more centres in smaller cells of InGaZnO₄, In₂O₃ and ZnO, three of them at a mean-value point, the higher cutoff and finer grids changed none by over 4%. In narrower gaps the spin reaches further, and the errors are larger: for Se⁺ in Si, in PBEsol, 512 sites on a mesh changed the nearest Si's coupling by about 20%, and a weaker one by over a factor of two. Each PAW file was tested on a few small radicals or free ions, against all-electron X2C in PySCF in the same functional, with the coupling's operator by our own code. Each isotope below has VASP's error in a for the worst test with s-like spin, and for the worst with pure p or d spin, whose a comes from polarisation alone, where there was such a test. Those errors are percentages of the all-electron HSE06 value, and a positive one lies on the side away from zero. With p or d spin, much of r²SCAN's and PBEsol's difference from HSE06 in a is this error in the core's treatment, so b and the atoms' spins compare the functionals more fairly. The field gradients weren't tested in that way. Quadrupole couplings of B, Zn, Ga, Ge and In may be somewhat off. Searching 61 defects again, with three times the random moves, found a lower state at 7 of their 183 stable charges (4%).", "definitions": "Couplings are for H = S·A·I, with the state's whole spin S, and include the sign of the isotope's magnetic moment. The isotropic part a is the contact term. The axial part b is half of the dipolar principal value of largest size, so an axial tensor has a + 2b along its axis and a − b across it. At g = 2, 28.0 MHz splits a line by 1 mT. Vzz is the electric field gradient's principal value of largest size, and η is |Vxx − Vyy|/|Vzz|. In the methods other than HSE06, b and Vzz are from the principal values whose axes lie nearest to HSE06's. An atom's spin is the net spin, in electrons, of all the space that is nearer to it than to any other atom, so a vacancy's is shared among its neighbours. The parts by angular momentum are those within its PAW sphere, which misses much of a diffuse orbital and can take in some of a neighbour's. Places are in Å from the defect's middle. They and the axes are in the Cartesian frame of the primitive cell below. A small v is a vacancy.", "notes": ["In the search this charge was never the lowest, at any Fermi level in the gap, so it would be seen only out of equilibrium, as after light or irradiation.", "No a is given in r²SCAN for Ta. In the other methods it may be well off too, through the PAW file. ", "A small a of Zr is rough, and wasn't used in finding the point group. The couplings were calculated with VASP's fine grid doubled. "], "structure_in_HSE06": {"in_words": "One Ca lies on a 7-fold site of Zr, with 7 O at 2.25 to 2.41 Å. One Ta lies on a 7-fold site of Zr, with 7 O at 1.85 to 2.27 Å. Those two atoms are 3.89 Å apart.", "atoms_as_element_x_y_z_spin": ["Ca 1.49 -1.24 -0.22 0.00", "Ta -1.48 1.24 0.22 0.00", "O -0.44 -0.09 -0.53 0.00", "O 0.13 2.35 0.51 0.00", "O -2.12 2.65 -1.10 0.00", "O -2.99 0.17 1.15 0.00", "O -0.75 0.61 2.06 0.00", "O 2.19 0.26 1.30 0.00", "O -2.58 2.79 1.45 0.00", "O -2.68 0.21 -1.42 0.00", "O 0.11 -2.85 0.60 0.85", "O 0.57 -2.10 -2.15 0.02", "O 2.65 0.31 -1.49 0.00", "O 3.10 -2.54 -1.28 0.00", "O 2.59 -2.48 1.53 0.00"]}, "spin_on_all_atoms_by_element": {"HSE06": {"Ca": 0.0, "O": 1.03, "Ta": 0.0, "Zr": -0.03}, "DD-PBE0": {"Ca": 0.0, "O": 1.03, "Ta": 0.0, "Zr": -0.03}, "r²SCAN": {"Ca": 0.0, "O": 1.04, "Ta": 0.0, "Zr": -0.04}, "PBEsol": {"Ca": 0.0, "O": 1.04, "Ta": 0.0, "Zr": -0.04}}, "isotopes": {"⁴³Ca": {"I": "7/2", "γ/2π_MHz/T": -2.869, "Q_barn": -0.0408, "natural_abundance_percent": 0.135, "tests_on_radicals": {"with s-like spin": {"all_electron_a_in_HSE06_MHz": -299, "VASP's_error_percent": {"HSE06": 2, "r²SCAN": 3, "PBEsol": 3}}, "VASP's_error_in_b_in_HSE06_percent": -3}}, "¹⁸¹Ta": {"I": "7/2", "γ/2π_MHz/T": 5.163, "Q_barn": 3.17, "natural_abundance_percent": 99.988, "tests_on_radicals": {"with pure d spin": {"all_electron_a_in_HSE06_MHz": -978, "VASP's_error_percent": {"HSE06": 28, "r²SCAN": 41, "PBEsol": 19}}}}, "¹⁷O": {"I": "5/2", "γ/2π_MHz/T": -5.774, "Q_barn": -0.0256, "natural_abundance_percent": 0.038, "tests_on_radicals": {"with s-like spin": {"all_electron_a_in_HSE06_MHz": -275, "VASP's_error_percent": {"HSE06": 3, "r²SCAN": 15, "PBEsol": 6}}, "with pure p spin": {"all_electron_a_in_HSE06_MHz": -58.8, "VASP's_error_percent": {"HSE06": 5, "r²SCAN": 69, "PBEsol": 19}}, "VASP's_error_in_b_in_HSE06_percent": 2}}, "⁹¹Zr": {"I": "5/2", "γ/2π_MHz/T": -3.975, "Q_barn": -0.176, "natural_abundance_percent": 11.22, "tests_on_radicals": {"with pure d spin": {"all_electron_a_in_HSE06_MHz": 241, "VASP's_error_percent": {"HSE06": 16, "r²SCAN": 58}}, "with s-like spin": {"all_electron_a_in_HSE06_MHz": -255, "VASP's_error_percent": {"HSE06": -12, "r²SCAN": -9, "PBEsol": -10}}, "VASP's_error_in_b_in_HSE06_percent": 0}}}, "about_the_shells": "No symmetry was imposed on the runs. The approximate point group has those of the crystal's operations that keep the nearby atoms within 0.07 Å (0.2 Å in a flexible network, if its bonds match), and the main spins and their couplings within 15%, in HSE06 or on a mesh if one was run. Spins and tensors are averaged over it, since the supercell and its k-point often have less symmetry than the defect. Where they split like nuclei by more than that, the group found is too low. A shell is the nuclei of one element that lie about as far from the defect's middle and whose principal values match within about 5% of the largest, by symmetry or by chance. Its values are their mean, and its place, neighbours and axis are those of one of them. Only the defect's own atoms, those with the most spin and the most strongly coupled are given, and none that lies nearly as close to the defect's image in the next cell. The values are for one frozen structure, whose spin can be gathered on fewer atoms than ESR finds. A real centre that hops or tunnels between like distortions shows their average, and one on another of the host's sites may differ.", "approximate_point_group": "C1", "shells": [{"nucleus": "⁴³Ca", "count": 1, "role": "the defect's own", "place_Å": "1.48 -1.24 -0.22", "from_the_nearest_atom_with_the_most_spin_Å": 2.28, "neighbours": "7 O at 2.25 to 2.41 Å", "spin_on_each_atom": {"HSE06": -0.002, "DD-PBE0": -0.002, "r²SCAN": -0.003, "PBEsol": -0.002}, "spin_in_its_sphere_in_HSE06": {"s": -0.001, "d": -0.002}, "isotropic_a_MHz": {"HSE06": 2.77, "DD-PBE0": 2.68, "r²SCAN": 3.04, "PBEsol": 2.16}, "axial_b_MHz": {"HSE06": -0.2, "DD-PBE0": -0.2, "r²SCAN": -0.17, "PBEsol": -0.14}, "principal_values_in_HSE06_MHz": [3.01, 2.93, 2.38], "axis_of_b_in_HSE06": "0.37 0.93 -0.05", "quadrupole_coupling_eQVzz/h_MHz": {"HSE06": 1.55, "DD-PBE0": 1.54, "r²SCAN": 1.54, "PBEsol": 1.51}, "η_in_HSE06": 0.5}, {"nucleus": "¹⁸¹Ta", "count": 1, "role": "the defect's own", "place_Å": "-1.48 1.24 0.22", "from_the_nearest_atom_with_the_most_spin_Å": 4.4, "neighbours": "7 O at 1.85 to 2.27 Å", "spin_on_each_atom": {"HSE06": 0.0, "DD-PBE0": 0.0, "r²SCAN": 0.0, "PBEsol": -0.001}, "isotropic_a_MHz": {"HSE06": 0.01, "DD-PBE0": -0.03, "PBEsol": -1.41}, "axial_b_MHz": {"HSE06": -0.09, "DD-PBE0": -0.09, "r²SCAN": -0.1, "PBEsol": -0.1}, "principal_values_in_HSE06_MHz": [-0.17, 0.12, 0.07], "axis_of_b_in_HSE06": "0.87 0.47 0.10"}, {"nucleus": "¹⁷O", "count": 1, "role": "the one with the most spin in HSE06", "place_Å": "0.11 -2.85 0.60", "neighbours": "2 Zr at 2.13 to 2.22 Å and 1 Ca at 2.28 Å", "spin_on_each_atom": {"HSE06": 0.854, "DD-PBE0": 0.83, "r²SCAN": 0.757, "PBEsol": 0.575}, "spin_in_its_sphere_in_HSE06": {"s": 0.011, "p": 0.674}, "isotropic_a_MHz": {"HSE06": -40.9, "DD-PBE0": -37.5, "r²SCAN": -84.4, "PBEsol": -18.4}, "core's_part_of_a_in_HSE06_MHz": 106, "axial_b_MHz": {"HSE06": -125, "DD-PBE0": -122, "r²SCAN": -112, "PBEsol": -83.2}, "principal_values_in_HSE06_MHz": [-290, 84.4, 83.3], "axis_of_b_in_HSE06": "-0.50 0.57 0.65", "quadrupole_coupling_eQVzz/h_MHz": {"HSE06": -15.2, "DD-PBE0": -14.8, "r²SCAN": -13.5, "PBEsol": -9.58}, "η_in_HSE06": 0.11}, {"nucleus": "¹⁷O", "count": 1, "place_Å": "-0.19 -2.04 3.07", "from_the_nearest_atom_with_the_most_spin_Å": 2.61, "neighbours": "3 Zr at 2.06 to 2.23 Å", "spin_on_each_atom": {"HSE06": 0.071, "DD-PBE0": 0.078, "r²SCAN": 0.092, "PBEsol": 0.104}, "spin_in_its_sphere_in_HSE06": {"s": 0.002, "p": 0.064}, "isotropic_a_MHz": {"HSE06": -15.6, "DD-PBE0": -15.0, "r²SCAN": -19.6, "PBEsol": -10.1}, "core's_part_of_a_in_HSE06_MHz": 10.4, "axial_b_MHz": {"HSE06": -12.3, "DD-PBE0": -13.4, "r²SCAN": -15.4, "PBEsol": -16.2}, "principal_values_in_HSE06_MHz": [-40.3, -3.55, -3.03], "axis_of_b_in_HSE06": "-0.11 0.00 0.99", "quadrupole_coupling_eQVzz/h_MHz": {"HSE06": -1.67, "DD-PBE0": -1.77, "r²SCAN": -1.9, "PBEsol": -1.94}, "η_in_HSE06": 0.72}, {"nucleus": "¹⁷O", "count": 1, "place_Å": "-0.28 -5.38 -0.52", "from_the_nearest_atom_with_the_most_spin_Å": 2.8, "neighbours": "3 Zr at 2.04 to 2.18 Å", "spin_on_each_atom": {"HSE06": 0.041, "DD-PBE0": 0.045, "r²SCAN": 0.056, "PBEsol": 0.07}, "spin_in_its_sphere_in_HSE06": {"s": 0.001, "p": 0.037}, "isotropic_a_MHz": {"HSE06": -7.0, "DD-PBE0": -6.66, "r²SCAN": -9.69, "PBEsol": -4.41}, "core's_part_of_a_in_HSE06_MHz": 6.07, "axial_b_MHz": {"HSE06": -7.26, "DD-PBE0": -7.93, "r²SCAN": -9.53, "PBEsol": -11.1}, "principal_values_in_HSE06_MHz": [-21.5, 0.47, 0.05], "axis_of_b_in_HSE06": "0.44 0.90 0.04", "quadrupole_coupling_eQVzz/h_MHz": {"HSE06": -1.05, "DD-PBE0": -1.08, "r²SCAN": -1.21, "PBEsol": -1.26}, "η_in_HSE06": 0.48}, {"nucleus": "⁹¹Zr", "count": 1, "place_Å": "-1.61 -4.04 0.22", "from_the_nearest_atom_with_the_most_spin_Å": 2.13, "neighbours": "7 O at 2.04 to 2.27 Å", "spin_on_each_atom": {"HSE06": -0.014, "DD-PBE0": -0.015, "r²SCAN": -0.016, "PBEsol": -0.013}, "spin_in_its_sphere_in_HSE06": {"s": -0.003, "p": -0.001, "d": -0.012}, "isotropic_a_MHz": {"HSE06": 11.9, "DD-PBE0": 11.3, "r²SCAN": 11.3, "PBEsol": 8.58}, "axial_b_MHz": {"HSE06": 0.59, "DD-PBE0": 0.54, "r²SCAN": 0.48, "PBEsol": 0.31}, "principal_values_in_HSE06_MHz": [13.1, 11.6, 11.0], "axis_of_b_in_HSE06": "0.77 0.64 0.00", "quadrupole_coupling_eQVzz/h_MHz": {"HSE06": -12.0, "DD-PBE0": -12.1, "r²SCAN": -12.5, "PBEsol": -13.5}, "η_in_HSE06": 0.72}, {"nucleus": "⁹¹Zr", "count": 1, "place_Å": "1.04 -3.58 2.48", "from_the_nearest_atom_with_the_most_spin_Å": 2.22, "neighbours": "7 O at 2.07 to 2.22 Å", "spin_on_each_atom": {"HSE06": -0.014, "DD-PBE0": -0.014, "r²SCAN": -0.014, "PBEsol": -0.011}, "spin_in_its_sphere_in_HSE06": {"s": -0.003, "p": -0.001, "d": -0.01}, "isotropic_a_MHz": {"HSE06": 10.2, "DD-PBE0": 9.52, "r²SCAN": 9.66, "PBEsol": 7.63}, "axial_b_MHz": {"HSE06": 0.46, "DD-PBE0": 0.43, "r²SCAN": 0.39, "PBEsol": 0.23}, "principal_values_in_HSE06_MHz": [11.1, 10.1, 9.34], "quadrupole_coupling_eQVzz/h_MHz": {"HSE06": -29.8, "DD-PBE0": -29.7, "r²SCAN": -29.5, "PBEsol": -29.2}, "η_in_HSE06": 0.43}, {"nucleus": "¹⁷O", "count": 1, "place_Å": "0.57 -2.10 -2.15", "from_the_nearest_atom_with_the_most_spin_Å": 2.89, "neighbours": "2 Zr at 2.01 Å and 1 Ca at 2.31 Å", "spin_on_each_atom": {"HSE06": 0.02, "DD-PBE0": 0.024, "r²SCAN": 0.039, "PBEsol": 0.061}, "spin_in_its_sphere_in_HSE06": {"s": 0.001, "p": 0.019}, "isotropic_a_MHz": {"HSE06": -3.11, "DD-PBE0": -3.12, "r²SCAN": -5.96, "PBEsol": -3.2}, "core's_part_of_a_in_HSE06_MHz": 3.04, "axial_b_MHz": {"HSE06": -3.81, "DD-PBE0": -4.38, "r²SCAN": -6.67, "PBEsol": -9.4}, "principal_values_in_HSE06_MHz": [-10.7, 0.78, 0.62], "axis_of_b_in_HSE06": "-0.20 -0.50 0.84", "quadrupole_coupling_eQVzz/h_MHz": {"HSE06": 1.33, "DD-PBE0": 1.34, "r²SCAN": 1.47, "PBEsol": 1.47}, "η_in_HSE06": 0.16}], "agreement_between_methods": {"about": "Each is against HSE06. The overlap is 1 − Σ|s − s′|/Σ(|s| + |s′|) over all atoms, and is 1 where their spins are the same. The counts and the mean are over the shells above that have a principal value of 5 MHz or more in HSE06, and the mean is of the changes' sizes, in the principal value whose axis lies nearest to that of HSE06's largest. DD-PBE0 has nearly HSE06's share of exact exchange in this host, so their agreement is little test.", "DD-PBE0": {"overlap_of_the_atoms'_spins": 0.98, "shells_with_the_same_sign_of_a": "6 of 6", "same_strongest_shell": true, "mean_change_in_the_largest_principal_value_percent": 6}, "r²SCAN": {"overlap_of_the_atoms'_spins": 0.9, "shells_with_the_same_sign_of_a": "6 of 6", "same_strongest_shell": true, "mean_change_in_the_largest_principal_value_percent": 26}, "PBEsol": {"overlap_of_the_atoms'_spins": 0.73, "shells_with_the_same_sign_of_a": "6 of 6", "same_strongest_shell": true, "mean_change_in_the_largest_principal_value_percent": 38}}, "host_crystal": {"space_group": "P2_1/c", "primitive_cell_Å": ["5.1534 0.0000 -0.0098", "0.0000 5.2249 0.0000", "-0.8617 0.0000 5.2606"], "supercell_matrix": [[-1, -2, -1], [1, -2, 1], [-2, 1, 1]], "nearest_image_Å": 12.5}, "run_times": ["a rough start in PBEsol or PBEsol+U, an HSE06 relaxation, and the couplings in HSE06 and then in the three other methods, in VASP (144 atoms): 10,515 s on 16 vCPUs (AMD EPYC)."]}